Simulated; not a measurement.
{"step": "TiBr4* + H* → TiBr3* + HBr*", "face": "C54-TiSi₂(131)", "about": "Part of a network of reactions for the thermal atomic layer deposition of TiSi2 on itself. The slab was cut from the crystal at rev-vdW-DF2's lattice (a = 4.805, b = 8.267, c = 8.541 Å), and is 7.5 Å thick, with its lowest 50% of atoms held and Si and Ti outermost. In rev-vdW-DF2 its surface energy is 10% above that of the lowest face that was tried, (111), at chemical potentials midway between those of the film's equilibria with its two neighbouring solids. In rev-vdW-DF2's tests of this slab with Cl, CO and an adatom, a finer k-mesh than the energies' moved an energy of adsorption by up to 0.01 eV (0.8%), a wider cell (where the site was the same) by 0.008 eV (0.5%), and more held layers by 0.01 eV (0.7%), where the percentages are of those energies' mean size. By rev-vdW-DF2's static energies this ending would take up more Si even at the film's Si-poor limit, so a lone fragment here binds to a face that would probably be partly covered. The film is taken to be this form of the crystal, though it may grow in another, or be amorphous.", "method": "Plane-wave PAW DFT in our DFT code. rev-vdW-DF2 made the structures and vibrations, from starts that learned potentials proposed, and r²SCAN+rVV10, optB88-vdW and RPBE are single points on those structures. optB88-vdW is close kin to rev-vdW-DF2, so their agreement shows little, and RPBE has no dispersion, so it binds large fragments too weakly. A star marks what is adsorbed. Each fragment is alone in its cell on a clean face, where a film that grows is crowded and rough. Energies are electronic, with no zero-point energy unless they say so. The slab is Ti24Si48, with its lowest 36 atoms held, in a cell of 1.11 nm² by 22.5 Å, with a dipole correction. Its k-mesh is 2×2 shifted for structures and 3×3 shifted for energies, which are extrapolated from a Gaussian smearing of 0.2 eV. Each energy had a search for lower electronic states. rev-vdW-DF2's also tested for a magnet, and the other methods have spin only where it found one. Wavenumbers are with the slab held still, so by the reduced mass the stretch of a bond to one of its atoms is too low, by up to about half where that atom is much the lighter. Reactants and products are each at their lowest found, and apart, from runs that aren't among those timed here. For a metal complex that any cycle doses, a whole silane, H2, O2, O3 and N2O, that is only among the forms in which it lands from the gas. Atoms count as bonded within 1.22 times the sum of their covalent radii plus 0.1 Å, and hollows of different stacking aren't told apart.", "search": "The learned potential PET-MAD began 18 scans and 40 guesses with the bonds half made, and refined the lowest, which it also tried at 24 other places. Another learned potential climbed from 32 copies of the lowest tops. DFT tried 2 of the lowest paths, and a lower one may exist. Moves between sites and conformers are taken to be faster than the step. One calculator jumped between all these structures, which is the likely cause of any warning on its trajectory's energy.", "known_errors": ["Against 15 barriers of small molecules on Ru, Rh, Ir and NiAl, derived from measurements (three are those of functionals that match molecular beams, one of them RPBE), the mean absolute error was 0.41 eV (46% of the mean size) in rev-vdW-DF2, 0.50 (55%) in r²SCAN+rVV10, 0.35 (39%) in optB88-vdW and 0.16 (18%) in RPBE. On average rev-vdW-DF2 put the 7 from the gas 0.56 eV (77%) too low, the 5 splittings on the surface 0.29 eV (31%) too low and the 3 recombinations 0.28 eV (22%) too high. In rev-vdW-DF2, 29 differences between them of over 0.2 eV (0.87 on average) were 58% off, and 86% had the right sign. So rev-vdW-DF2 missed our pass mark (0.2 eV and 25%, with differences under 50% off and 85% right in sign). RPBE met it. Trends between faces are barely tested. No measured case had a halogen, a precursor or a large ligand, or was on Mo or a silicide.", "In all 26 whole reactions that were checked against tabulated enthalpies (of metal halides, carbonyls and RuO₄), all four methods put the way from the gaseous precursor to the film too far uphill, by a mean 1.6 to 1.9 eV a molecule (47% to 57% of the mean size). Their spread doesn't show this error, and how it's shared among the steps is unknown.", "A random 162 steps were searched again on PET-MAD alone, about three times as hard and from another seed. In rev-vdW-DF2 its top was over 0.1 eV lower (about 14% of a typical barrier) in 24, and that much higher in 11. Only 10 of the lower ones were converged saddles that lead to the products, and those were at most 0.5 eV lower.", "As a test of the program alone, VASP made r²SCAN+rVV10 single points on the same structures for 1099 steps of smaller fragments without spin. Its barriers differed from our DFT code's by a mean 0.004 eV (0.6% of their mean size), and by at most 0.03."], "outcome": "On the lowest proposed path DFT couldn't converge this step's saddle, so the barrier is only an estimate, which may be too high or too low. The top is no stationary point: DFT relaxed it with its reacting coordinates held where PET-MAD's path was highest, and with springs on any other bond within the adsorbate that was about to part. Its distances from the slab were held too, as a first relaxation slid away from that point or was otherwise unsound. ", "reaction_energy_eV": {"rev-vdW-DF2": 0.82, "r²SCAN+rVV10": 0.8, "optB88-vdW": 0.74, "RPBE": 0.29, "range": "0.53 eV, 80% of their mean size (0.08 eV without RPBE)", "signs": "agree"}, "in_rev-vdW-DF2": {"apart": {"TiBr4*": "Ti to 2 Si and 3 Ti; Br to 1 Ti (×3); Br to 1 Si and 1 Ti", "H*": "H to 2 Ti", "TiBr3*": "Ti to 3 Si and 2 Ti; Br to 1 Ti (×2)", "HBr*": "Br to 1 Ti"}, "at_the_top": {"bonds_to_the_slab_Å": {"Ti1–Si(s)": [2.57, 2.69, 2.79], "Ti1–Ti(s)": [3.17, 3.22], "Br2–Ti(s)": [2.56], "Br4–Ti(s)": [2.54]}, "own_bonds_Å": {"Ti1–Br2": 2.52, "Ti1–Br3": 2.39, "Ti1–Br4": 2.54, "Br5–H6": 1.45}, "bader_charge_e": -0.34, "bader_charges_e": {"Ti1": 1.45, "Br2": -0.57, "Br3": -0.52, "Br4": -0.58, "Br5": -0.22, "H6": 0.1}, "work_function_eV": {"clean": 4.38, "with_it": 4.83}, "d_band_centre_of_the_bonded_atoms_when_clean_eV": 0.95, "largest_move_of_a_slab_atom_Å": 0.13, "wavenumbers_cm-1": "384i 316i 27 31 32 45 54 57 71 77 92 127 139 148 254 263 299 2104", "structure_Å": "Ti1 0.00 0.00 1.73; Br2 2.22 0.85 2.56; Br3 -1.68 1.17 2.97; Br4 -0.70 -2.31 2.53; Br5 3.76 -2.47 2.71; H6 3.04 -3.34 1.79; Si(s) 1.11 -1.19 -0.53; Si(s) -1.58 -0.02 -0.44; Si(s) 0.05 1.84 -0.06; Ti(s) 2.62 0.77 0.03; Ti(s) -1.00 -2.47 0.01"}}, "run_times": ["a search for a fragment's poses with the learned potential PET-MAD (77 atoms): 963 s on 16 vCPUs (AMD EPYC).", "a search for a step's saddles with the learned potential PET-MAD (78 atoms): 1,155 s on 16 vCPUs (Intel Xeon).", "rev-vdW-DF2 search for a saddle and its ends in our DFT code, with the learned potential PET-MAD choosing the steps, 2 runs (78 atoms): 571 to 4,041 s each on 16 vCPUs (AMD EPYC).", "rev-vdW-DF2 relaxation of a slab in our DFT code (72 atoms): 31 s on 16 vCPUs (AMD EPYC).", "rev-vdW-DF2 single point on a slab in our DFT code, with a search for lower electronic states, 3 runs (72 to 78 atoms): 17 to 322 s each on 16 vCPUs (AMD EPYC, Intel Xeon).", "r²SCAN+rVV10 single point on a slab in our DFT code, with a search for lower electronic states, 2 runs (72 to 78 atoms): 97 to 125 s each on 16 vCPUs (AMD EPYC, Intel Xeon).", "optB88-vdW single point on a slab in our DFT code, with a search for lower electronic states, 2 runs (72 to 78 atoms): 25 to 41 s each on 16 vCPUs (AMD EPYC).", "RPBE single point on a slab in our DFT code, with a search for lower electronic states, 2 runs (72 to 78 atoms): 26 to 38 s each on 16 vCPUs (AMD EPYC, Intel Xeon).", "searches for saddles and their ends with a learned potential, and not DFT (78 atoms): 43 s on one shared H100.", "rev-vdW-DF2 relaxation of a held top in our DFT code, with the learned potential PET-MAD choosing the steps (78 atoms): 102 s on 16 vCPUs (Intel Xeon).", "rev-vdW-DF2 force constants of an adsorbate by finite differences in our DFT code (78 atoms): 247 s on 16 vCPUs (AMD EPYC)."]}